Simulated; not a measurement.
{"formula": "CuGaOS", "space_group": "P2_1/c", "property": "point defect", "of": {"defect": "Ga on Cu's site"}, "method": {"name": "HSE06 supercell at one k-point, with the atoms held where r²SCAN left them after a search in PBEsol, and corrected for its size", "program": "VASP 6.6.1, with our DFT code for the band gap and the permittivities, and pydefect 0.10.1 for the correction"}, "notes": ["The remaining notes are on the crystal's structure and ground state.", "r²SCAN puts Cu's and Ag's filled d levels too high, so such a compound's gap is typically 0.6 to 1.1 eV too narrow, and can close."], "caution": "Some of these results are doubtful; see the notes after them.", "structure": {"cell": {"a": 8.685, "b": 5.255, "c": 5.884, "beta": 86.36}, "sites": [["Cu", "4e", 0.0231, 0.2452, 0.4938], ["Ga", "4e", 0.3911, 0.0846, 0.6725], ["O", "4e", 0.468, 0.1907, 0.3785], ["S", "4e", 0.1461, 0.5139, 0.2384]], "relaxed_in": "r²SCAN", "starting_structure": "a calculated one from the Open Quantum Materials Database"}, "values": {"host_band_gap_eV": 1.34, "stable_charges": [2, 0], "further_charges_may_be_stable": true, "transition_levels": [{"charges": "+2/0", "above_valence_band_eV": 0.54, "below_conduction_band_eV": 0.79}]}, "ground_state": {"method": "r²SCAN", "program": "our DFT code", "energy_above_hull_meV_per_atom": 90, "magnetic_order": "none"}, "notes_on_the_results": {"notes": ["Charges from +2 to 0 were calculated, in a supercell of 64 atoms whose images lie 10.5 Å apart. There, at one mean-value k-point, away from Γ, VASP relaxed twelve defect structures with PBEsol, and then, with r²SCAN, the best at each charge that the defect held. A relaxation stops, often at its first step in the second functional, once it is predicted to gain under 4 meV more in the first or 8 meV in the second, and that gain is counted. One that runs out of steps may have up to 50 meV left. The size correction (after Kumagai and Oba) uses a static permittivity of 8.4 to 11.0 by axis, from our DFT code's perturbation theory with r²SCAN. That functional gives this crystal a direct gap of only 0.44 eV, so the permittivity is a rough one, from a coarse k-mesh that avoids the points of high symmetry.", "VASP then ran HSE06 on three of the defect's structures and on the perfect cell, with the atoms held. Those are the states that were stable in r²SCAN or might become so, and the hybrid hasn't tested any other charge. The valence-band top is the perfect cell's highest level, moved by r²SCAN's step from its k-point to the true top, and the gap of 1.3 eV is HSE06's by our DFT code.", "As the Fermi level rises through the gap, the defect's charge goes from +2 to 0. (+2/0) lies 0.54 eV above the valence-band top and 0.79 eV below the conduction-band bottom. It takes more than one electron at once (negative U), and there the charge +1 lies 0.38 eV higher. No negative state was found to be stable in the gap.", "Counting from the valence-band top, the study from r²SCAN's energies, in the same gap, has (+2/0) at 0.50 eV.", "At a charge of +2, it has 4 S at 2.33 Å and 2 Cu at 2.64 to 2.85 Å, where Cu had 4 S at 2.28 to 2.44 Å and 2 Cu at 2.61 to 2.71 Å. At a charge of 0, it has 4 S at 2.56 to 3.10 Å, 3 Cu at 2.67 to 2.98 Å, 1 O at 3.04 Å and 1 Ga at 3.05 Å, where Cu had 4 S at 2.28 to 2.44 Å and 2 Cu at 2.61 to 2.71 Å (of which 1 Cu is now 4.27 Å away and 1 S is now 4.50 Å away), and lies 2.4 Å off the site.", "No run was made at a negative charge, since the search stops where PBEsol shows no level of the defect's own for more electrons, so such a state isn't ruled out. Not every starting structure settled in the search for a distortion that traps an electron at a charge of +2, so a lower state at a charge of +1 may have been missed.", "At a charge of 0 it has moved so far that it is really an interstitial beside a vacancy. Only the nearest neighbours are listed, so longer bonds may be left out."], "on_the_method": {"known_error": "This sort of defect wasn't checked systematically, but donors' levels deeper than 0.1 eV were 0.3 eV from measured ones on average, and anion vacancies' 0.5 eV."}}, "run_times": {"this_property": ["Our DFT code, r²SCAN single point (16 atoms, 36 k-points): 6 s on 4 vCPUs (AMD EPYC 9R45).", "Our DFT code, HSE06 single point (16 atoms, 75 k-points): 1.7 min on 16 vCPUs (Intel Xeon).", "Our DFT code, r²SCAN single point with band energies (16 atoms, 80 k-points, bands at 4 k-points): 20 s on 4 vCPUs (Intel Xeon).", "Our DFT code, r²SCAN DFPT permittivity and Born charges with their ground state (16 atoms, 32 k-points): 90 s on 16 vCPUs (AMD EPYC).", "Our DFT code, r²SCAN DFPT Γ-point phonons with their ground state (16 atoms, 32 k-points): 19 min on 16 vCPUs (Intel Xeon).", "pydefect, finite-size charge corrections, 11 runs: 2 to 4 s each on 4 vCPUs, summing to 32 s.", "Its runs, timed or not, include those on the perfect crystal, and the semilocal search for the defect's structures."]}}